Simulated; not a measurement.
{"formula": "Mn2NbTe3", "space_group": "P2_1/m", "property": "magnetic ordering temperature, exchange couplings and magnons", "method": {"name": "r²SCAN linear response, with a classical Monte Carlo", "program": "The DFT code and UppASD 6.0.2"}, "notes": ["The spins are turned slightly, with all the electrons free to relax, and the energy is mapped on E = −Σ J e·e over pairs of unit vectors, so a positive J favours parallel spins.", "The Curie–Weiss temperature is much rougher than an ordering temperature, and can have the wrong sign where couplings compete.", "A coupling's neighbours are the number of such pairs that an atom of its first site has, on average.", "An element's sites are numbered as they come in the structure.", "The values leave out spin–orbit coupling.", "The remaining notes are on the crystal's structure and ground state.", "The ground state's band edges weren't searched for again with spin–orbit coupling, so its gap with that may be too wide. The ground state's two gaps alone don't show whether spin–orbit coupling has inverted the bands.", "r²SCAN+rVV10 can choose the wrong magnetic order, or give one to a crystal that really has none."], "caution": "Some of these results are doubtful; see the notes after them.", "structure": {"cell": {"a": 7.523, "b": 4.209, "c": 10.45, "beta": 104.65}, "sites": [["Mn", "2e", 0.0641, 0.25, 0.4255], ["Mn", "2e", 0.6113, 0.25, 0.0885], ["Nb", "2e", 0.1567, 0.25, 0.6909], ["Te", "2e", 0.5452, 0.25, 0.8205], ["Te", "2e", 0.7232, 0.25, 0.4803], ["Te", "2e", 0.9777, 0.25, 0.1638]], "relaxed_in": "r²SCAN+rVV10", "starting_structure": "a calculated one from the Alexandria database"}, "values": {"neel_temperature_K": 458, "mean_field_temperature_K": 1490, "curie_weiss_temperature_K": -1030, "model_keeps_the_order": true, "magnon_bandwidth_meV": 690, "fastest_magnon_speed_km_per_s": 25, "slowest_magnon_speed_km_per_s": 4.7, "mean_spins_with_what_they_induce_μB": {"Mn1": 3.74, "Mn2": 4.51, "Nb": 1.46}, "chief_couplings": [{"pair": "Mn1–Nb", "distance_Å": 2.68, "neighbours": 1, "spins": "opposed", "J_meV": -195.6}, {"pair": "Mn1–Nb", "distance_Å": 2.77, "neighbours": 2, "spins": "opposed", "J_meV": -132.9}, {"pair": "Mn1–Mn1", "distance_Å": 2.92, "neighbours": 2, "spins": "parallel", "J_meV": -56.5}, {"pair": "Mn1–Mn1", "distance_Å": 4.21, "neighbours": 2, "spins": "parallel", "J_meV": -28.1}, {"pair": "Mn2–Mn2", "distance_Å": 3.01, "neighbours": 2, "spins": "opposed", "J_meV": -70.0}, {"pair": "Mn2–Nb", "distance_Å": 3.28, "neighbours": 2, "spins": "opposed", "J_meV": -34.5}, {"pair": "Mn2–Nb", "distance_Å": 10.69, "neighbours": 2, "spins": "opposed", "J_meV": 1.5}, {"pair": "Mn2–Nb", "distance_Å": 10.69, "neighbours": 1, "spins": "opposed", "J_meV": 0.0}, {"pair": "Mn1–Mn2", "distance_Å": 5.97, "neighbours": 2, "spins": "parallel", "J_meV": 24.9}]}, "ground_state": {"method": "r²SCAN+rVV10", "program": "dft", "energy_above_hull_meV_per_atom": 93, "magnetic_order": "antiferromagnetic"}, "notes_on_the_results": {"notes": ["In this calculation it is an insulator, with a gap of 0.22 eV. That is judged on a k-mesh, between whose points so narrow a gap may close. The moment on Te2 (0.11 μB) counts as induced, and not as a spin. Induced moments are by Hirshfeld's partitioning.", "All of one atom's couplings add up to: Mn1 +318, Mn2 +210, Nb +505 meV. In such a sum each counts as positive where it favours this order. The model fades them out between 7 and 14 Å, and each sum is of the faded ones, though the chief couplings are given whole. In the model, parallel spins lie 381 meV per spin above this order, with the structure held.", "In the model this order is stable against every small turn, so no spiral, canting or other order lies lower.", "In one direction its order has next to no stiffness, since its layers or chains are hardly coupled or since couplings cancel, and a lone layer or chain of such spins never quite orders. So the Monte Carlo's figure is only an estimate: the temperature at which the order spreads across the finite sample that was simulated, or across one of its layers. Whether and where the real crystal orders would depend on its anisotropy and on quantum fluctuations, which are left out.", "The magnons are from linear spin-wave theory without anisotropy. The highest magnons lie above this calculation's gap of about 0.22 eV, though the theory assumes that they lie far below the electrons' own excitations. So their bandwidth may be far too high.", "The response is on a k-mesh of 48 points, with a smearing of 0.05 eV.", "Moments on 4d and 5d elements, here Nb, often shrink when they're turned far, which this model leaves out.", "With the same couplings, quantum spins that all had one S would have mean-field and Curie–Weiss temperatures (S + 1)/S times as large as these classical ones. But the model's moments differ in size, and if the real spins do too, no such factor holds.", "For Cr, Mn, Fe and Ni, r²SCAN's couplings are usually too strong (judging by Alaei et al., arXiv:2504.15764). Classical spins order too low, which partly hides that in the temperature.", "The remaining notes are on the crystal's structure and ground state.", "Calculated moments can open a gap as narrow as this crystal's in one that is really a metal, as r²SCAN's do in TaSe₂, though a real gap may also be wider."]}, "run_times": {"this_property": ["r²SCAN single point (24 atoms, 24 k-points, spin-polarised, light settings): 20 s on 16 vCPUs (Intel Xeon).", "r²SCAN single point with exchange couplings (24 atoms, 48 k-points, spin-polarised): 7.8 min on 16 vCPUs (Intel Xeon).", "UppASD, classical Heisenberg Monte Carlo temperature scan with the model's ground state and spin waves (12 spins and 1,260 couplings per cell, supercells of some thousands of spins): 3.5 min on 2 vCPUs (AMD EPYC).", "Together these used 2.3 vCPU-hours."]}}